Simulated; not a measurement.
{"formula": "Ga2O3", "space_group": "C2/m", "property": "the elastic constants, and the bulk, shear and Young's moduli", "method": {"name": "small strains, starting from the crystal as relaxed in SCAN", "program": "VASP 6.6.1", "run_in": "SCAN", "as_run": ["VASP strained the relaxed crystal, in SCAN."], "in_general": "The cell is strained slightly along each independent direction, its atoms are relaxed, and the elastic constants are read from the stresses, in the ground state's own method and magnetic order. The moduli are Hill's means for a dense polycrystal at 0 K. They say how a perfect crystal gives at first, and nothing of when it yields or breaks. Our DFT code, VASP or ABINIT gives the forces and stresses, and our own scripts fit the constants to them. Outside our DFT code they also relax the atoms, and they correct VASP's stress for its cutoff."}, "notes": ["VASP strained the relaxed crystal, in SCAN."], "structure": {"cell": {"a": 12.25, "b": 3.041, "c": 5.809, "beta": 103.74}, "sites": [["Ga", "4i", 0.0907, 0, 0.2954], ["Ga", "4i", 0.3412, 0, 0.1856], ["O", "4i", 0.1649, 0, 0.6094], ["O", "4i", 0.1732, 0, 0.0631], ["O", "4i", 0.4962, 0, 0.7558]], "relaxed_in": "SCAN", "starting_structure": "a measured one from the Crystallography Open Database"}, "values": {"bulk_modulus_in_GPa": 185, "shear_modulus_in_GPa": 82, "Young's_modulus_in_GPa": 214}, "notes_on_the_results": {"notes": ["Elastic constants in GPa (atoms relaxed under strains of about 1%, x along a and y in the plane of a and b): C₁₁ = 255, C₁₂ = 128, C₁₃ = 141, C₂₂ = 372, C₂₃ = 72.7, C₃₃ = 364, C₄₄ = 59.1, C₅₅ = 67.3, C₆₆ = 98.0, C₁₅ = −15.3, C₂₅ = 17.5, C₃₅ = 5.0, C₄₆ = 15.8.", "A polycrystal, by Hill's mean: bulk modulus 185 GPa, shear modulus 81.8 GPa, Young's modulus 214 GPa, Poisson's ratio 0.31."]}, "run_times": {"this_calculation": ["The learned potential PET-OMat, finite-difference Hessian to precondition DFT's relaxation, 9 runs (10 atoms): 8 to 11 s each on 4 vCPUs, summing to 87 s.", "VASP, SCAN relaxation in a fixed cell for the elastic constants, 9 runs (10 atoms, 200 k-points): from 7.9 min (5 steps) to 77 min (8 steps) on 16 vCPUs, summing to 7.2 h.", "Together these used 116 vCPU-hours."]}}